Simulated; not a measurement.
{"formula": "KAsF6", "space_group": "R-3", "property": "band gap under pressure", "method": {"name": "r²SCAN, from cells of slightly less and more volume with the shape and atoms relaxed, at 0 K", "program": "dft", "known_error": "In our tests of r²SCAN on nine mostly stiff crystals without moments, the gap's dE/d ln V was on average 1.0 eV from the measured one and its dE/dP 7 meV per GPa, though a soft crystal's error per GPa can be many times that."}, "notes": ["The remaining notes are on the crystal's structure and ground state.", "The gap of a halide in r²SCAN is typically 25 to 35% too narrow, by our tests."], "structure": {"cell": {"a": 7.303, "c": 7.17}, "sites": [["K", "3a", 0, 0, 0], ["As", "3b", 0, 0, 0.5], ["F", "18f", 0.0682, 0.2181, 0.6421]], "relaxed_in": "r²SCAN", "starting_structure": "a measured one from the Crystallography Open Database"}, "values": {"gap_slope_with_pressure_meV_per_GPa": 87.1, "gap_slope_with_log_volume_eV": -1.82, "least_direct_gap_slope_with_log_volume_eV": -1.82, "hydrostatic_bulk_modulus_GPa": 20.9}, "ground_state": {"method": "r²SCAN", "program": "dft", "energy_above_hull_meV_per_atom": 0, "band_gap_eV": 6.55, "magnetic_order": "none"}, "notes_on_the_results": {"notes": ["With 2% less and more volume (steps of 0.02 in ln V), and the shape and atoms relaxed, the pressure changes by +0.45 and −0.38 GPa, which is a bulk modulus of 20.9 GPa. Each 1% of volume changes a by 0.34% and c by 0.32%.", "The r²SCAN gap changes by +35 meV when squeezed and by −37 meV when stretched, so dE/d ln V is −1.82 eV and dE/dP is 87.1 meV per GPa.", "The gap stays direct, so the least direct gap has nearly the same slope."]}, "run_times": {"this_property": ["r²SCAN relaxation in a fixed cell, 5 runs (8 atoms, 325 k-points): from 6 s (1 step) to 9 s (5 steps) on 16 vCPUs (AMD EPYC), summing to 35 s.", "r²SCAN single point with band energies, 3 runs (8 atoms, 100 k-points, bands at 32 k-points): 7 s each on 4 vCPUs (AMD EPYC), summing to 21 s.", "Together these used 11 vCPU-minutes."]}}